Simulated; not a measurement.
{"what": "The passage of one Sc atom through monolayer 1T-PtSe₂ with two Se vacancies, one in each face and as close as they can be.", "series": ["Metals through monolayer 1T-PtSe₂ with two Se vacancies, one in each face and as close as they can be (the metal changes)", "Sc through openings in monolayer 1T-PtSe₂ (the opening changes)", "Sc through sheets with two chalcogen vacancies, one in each face and as close as they can be (the sheet changes)"], "method": "Plane-wave PAW DFT in our DFT code, with a smooth cutoff about 570 eV, Gaussian smearing of 0.01 eV, a dipole correction and a search for lower electronic states at each minimum and top. Structures, and every value that names no other method, are from r²SCAN+rVV10 on Γ alone, at its own lattice constant. The values of HSE06+rVV10, rev-vdW-DF2, RPBE are single points at those structures, and not their own minima or saddles. HSE06's rVV10 has our DFT code's own fitted damping. RPBE has no dispersion. Each value under energies includes the change that r²SCAN+rVV10 gave on a Γ-centred 3×3 k-mesh. The periodic cell is neutral, with one guest, and the sheet free-standing, with no substrate, metal film or field. Energies are static, with no zero-point or thermal terms, and with collinear spin and no spin–orbit coupling.", "search": "The learned potential PET-MAD-S 1.6 proposed the structures: it dropped the atom on up to ten spots of each face (or of one, where they're alike) and put it at 16 random places in the sheet, all within 3.4 Å of the defect's middle, and relaxed 14 ways through, of which 1 had its minima relaxed in DFT. The minima and tops given here were then relaxed in r²SCAN+rVV10, with every atom free and the cell fixed, the tops by a climbing elastic band. The atom was also dropped into the widest channel, and straight over the potential's best landing, in r²SCAN+rVV10 itself. The path is the lowest over all those hops, which may be joined through copies by symmetry. Hops that looked far lower than the highest weren't climbed. No path was tried on which the atom stays behind in place of one of the sheet's, so a lower route may exist.", "lab_check": "The barriers are unchecked, as we found no measured one for a metal's passage through a known opening. Against related measurements, mostly on supported sheets or bulk crystals, r²SCAN+rVV10 missed two of our marks. Taking a top under the free atom's energy plus 0.3 eV as passable, it gave 4 of 5 reported outcomes (3 of them inferred with DFT's help), but not the only one that was blocked, Au at bilayer silica. For K on graphene it gave a binding 46% (0.46 eV) stronger, and a height just over 7% lower, than those on graphite, against marks of 25% and 7%. It met our marks on 6 bond lengths in graphene's holes (1.2% off on average; 4 are EXAFS fits of N-doped carbon powders) and on adatoms' sites and magnetism (5 of 6 right, but not Co's site).", "known_errors": "The search can miss a lower path or minimum. A second one, with other random starts and twice the effort, moved 5 of 58 random cases' barriers by over 0.1 eV: one down by 0.4 eV (53%), and four up by 8 to 14%. Another learned potential led DFT to a barrier over 0.1 eV lower in 2 of 27 (by 4 to 5%), and to such a deeper minimum in 1 of 28 (by 7% of its binding). Cells about twice as large moved 10 barriers by 0.05 eV on average (1.5% of their mean, but 45% of the smallest), and their binding energies by up to 7%, though the cases that depend most on the k-mesh weren't among them. In 4 cases VASP, on the same structures, differed by up to 0.02 eV in the barrier (at most 8%) and up to 0.13 eV in the binding energy (29% of that one).", "definitions": "A minimum counts if the guest has pulled none of the sheet's atoms from its place and lies within 4.2 Å of the defect's axis, or else only where no other was found. A landing is the lowest such one that an atom dropped from that side relaxed into, which can lie within the sheet, or at which the proposed paths stopped at over 1.8 Å from the middle on that side, if the way from there has the same top. A barrier is the path's top over that landing, so it leaves out the energy to get away again afterwards. The binding energy is the free atom's and the empty sheet's, less that of the deepest minimum that counts, which needn't lie on the path. A height is over the sheet's middle plane, as that lies about the atom. The solid metal is hcp Sc.", "doubts": ["Some of these results are doubtful; see the notes after them."], "empty_sheet": {"cell": "Pt16Se30", "unstrained_lattice_constant_A": 3.684, "faces_are_alike": true, "widest_straight_channel_radius_to_the_nuclei_A": 2.01, "cell_moment_muB": {"r²SCAN+rVV10": 0.0, "HSE06+rVV10": 0.0, "rev-vdW-DF2": 0.0, "RPBE": 0.0}, "highest_filled_and_lowest_empty_level_from_the_upper_vacuum_eV": {"r²SCAN+rVV10": [-5.62, -4.86], "HSE06+rVV10": [-5.77, -4.76]}, "about": "This is the lowest form that was found from starts near the plain cut. One whose atoms have hopped to other sites could be lower.", "largest_move_as_the_opening_relaxed_A": 0.13}, "free_atom_moment_muB": {"r²SCAN+rVV10": 1.0, "HSE06+rVV10": 1.0, "rev-vdW-DF2": 1.0, "RPBE": 1.0}, "outcome": "A trap lies on the path, out of which the atom has to climb about 1.4 eV in r²SCAN+rVV10, more than the barrier from above. In r²SCAN+rVV10 the opening holds the atom 2.3 eV more tightly than the perfect sheet does, so getting away costs more than passing.", "energies": {"barrier_from_above_eV": {"r²SCAN+rVV10": 0.29, "HSE06+rVV10": 0.31, "rev-vdW-DF2": 0.26, "RPBE": 0.23}, "binding_energy_eV": {"r²SCAN+rVV10": 6.78, "HSE06+rVV10": 6.6, "rev-vdW-DF2": 6.39, "RPBE": 5.67}, "top_over_the_free_atom_eV": {"r²SCAN+rVV10": -6.25, "HSE06+rVV10": -5.99, "rev-vdW-DF2": -5.89, "RPBE": -5.12}, "top_over_the_deepest_minimum_eV": {"r²SCAN+rVV10": 0.53, "HSE06+rVV10": 0.6, "rev-vdW-DF2": 0.51, "RPBE": 0.55}, "deepest_minimum_over_the_solid_metal_eV": {"r²SCAN+rVV10": -2.58}, "top_over_the_solid_metal_eV": {"r²SCAN+rVV10": -2.05}, "deepest_minimum_over_an_adatom_on_the_perfect_sheet_eV": {"r²SCAN+rVV10": -2.32, "HSE06+rVV10": -2.33, "rev-vdW-DF2": -2.16, "RPBE": -2.13}, "top_over_an_adatom_on_the_perfect_sheet_eV": {"r²SCAN+rVV10": -1.79, "HSE06+rVV10": -1.72, "rev-vdW-DF2": -1.66, "RPBE": -1.57}}, "agreement": {"barrier_from_above": "The 4 functionals span 0.08 eV (28% of r²SCAN+rVV10's value), and agree on the sign.", "binding_energy": "The 4 functionals span 1.11 eV (16% of r²SCAN+rVV10's value), and agree on the sign.", "top_over_the_free_atom": "The 4 functionals span 1.13 eV (18% of r²SCAN+rVV10's value), and agree on the sign."}, "landing_from_above": {"height_A": 1.25, "nearest_neighbours_A": {"Pt": [2.48, 2.48, 2.52]}, "guest_hirshfeld_moment_muB": 0.14, "guest_bader_charge_e": 1.62, "largest_move_of_a_sheet_atom_A": 0.33, "cell_moment_muB": {"r²SCAN+rVV10": 1.0, "HSE06+rVV10": 1.0, "rev-vdW-DF2": 1.0, "RPBE": 1.0}, "highest_filled_and_lowest_empty_level_from_the_upper_vacuum_eV": {"r²SCAN+rVV10": [-5.18, -4.97], "HSE06+rVV10": [-5.43, -4.96]}}, "deepest_minimum": {"height_A": 1.26, "nearest_neighbours_A": {"Pt": [2.45, 2.62, 3.07], "Se": [2.65, 2.65, 2.85]}, "guest_hirshfeld_moment_muB": 0.06, "guest_bader_charge_e": 1.7, "sheet_bonds_opened": ["Pt–Se from 2.51 to 3.88 Å"], "largest_move_of_a_sheet_atom_A": 0.77, "cell_moment_muB": {"r²SCAN+rVV10": 1.0, "HSE06+rVV10": 1.0, "rev-vdW-DF2": 1.0, "RPBE": 1.0}, "highest_filled_and_lowest_empty_level_from_the_upper_vacuum_eV": {"r²SCAN+rVV10": [-4.97, -4.65], "HSE06+rVV10": [-5.26, -4.57]}}, "top_of_the_path": {"height_A": 1.39, "nearest_neighbours_A": {"Pt": [2.46, 2.47, 2.67]}, "guest_hirshfeld_moment_muB": 0.04, "guest_bader_charge_e": 1.64, "largest_move_of_a_sheet_atom_A": 0.4, "cell_moment_muB": {"r²SCAN+rVV10": 1.0, "HSE06+rVV10": 1.0, "rev-vdW-DF2": 1.0, "RPBE": 1.0}, "highest_filled_and_lowest_empty_level_from_the_upper_vacuum_eV": {"r²SCAN+rVV10": [-5.11, -4.87], "HSE06+rVV10": [-5.35, -4.81]}, "energy_of_bending_the_sheet_alone_eV": 1.15}, "lower_minimum_with_an_atom_of_the_sheet_out_of_its_place": {"under_the_deepest_that_counts_eV": 0.86, "height_A": 0.15, "from_the_axis_A": 2.14, "nearest_neighbours_A": {"Pt": [2.54], "Se": [2.57, 2.65, 2.67, 2.68]}, "sheet_bonds_opened": ["Pt–Se from 2.51 to 5.17 Å", "Pt–Se from 2.51 to 3.77 Å", "Pt–Se from 2.47 to 3.57 Å", "Pt–Se from 2.47 to 3.54 Å"], "sheet_bonds_made": ["Pt–Pt from 3.42 to 2.54 Å", "Pt–Pt from 3.58 to 2.57 Å"]}, "path": {"about": "From above to below, in r²SCAN+rVV10, without the finer mesh. Energies count from the landing from above, and the images' include the smearing's entropy.", "steps": [{"minimum_eV": 0.0, "height_A": 1.25, "nearest_neighbours_A": {"Pt": [2.48, 2.48, 2.52]}}, {"hop": "climbed", "top_eV": 0.38, "images_height_A": [1.25, 1.35, 1.39, 1.29, 1.26], "images_eV": [0.0, 0.13, 0.38, 0.02, -0.14], "images_cell_moment_muB": [1.0, 1.0, 1.0, 1.0, 1.0]}, {"minimum_eV": -0.14, "height_A": 1.26, "nearest_neighbours_A": {"Pt": [2.45, 2.62, 3.07], "Se": [2.65, 2.65, 2.85]}}, {"hop": "climbed", "top_eV": -0.1, "images_height_A": [1.26, 1.26, 1.12, 0.96, 0.53, 0.15], "images_eV": [-0.14, -0.1, -0.19, -0.31, -0.86, -0.99], "images_cell_moment_muB": [1.0, 1.0, 1.0, 1.0, 1.0, 1.0]}, {"minimum_eV": -0.99, "height_A": 0.15, "nearest_neighbours_A": {"Pt": [2.54], "Se": [2.57, 2.65, 2.67, 2.68]}}, {"hop": "climbed", "top_eV": -0.25, "images_height_A": [0.15, 0.39, 0.41, 0.39, 0.32, 0.07, -0.14], "images_eV": [-0.99, -0.87, -0.57, -0.55, -0.39, -0.25, -0.99], "images_cell_moment_muB": [1.0, 1.0, 1.0, 1.0, 1.0, 1.0, 1.0]}, {"minimum_eV": -0.99, "height_A": -0.14, "nearest_neighbours_A": {"Pt": [2.54], "Se": [2.57, 2.65, 2.67, 2.68]}}, {"hop": "climbed", "top_eV": 0.09, "images_height_A": [-0.14, -0.39, -0.44, -0.36, -0.55, -1.03, -1.18, -1.26], "images_eV": [-0.99, -0.91, -0.44, -0.01, 0.09, -0.04, -0.17, -0.14], "images_cell_moment_muB": [1.0, 1.0, 1.0, 1.0, 1.0, 1.0, 1.0, 1.0]}, {"minimum_eV": -0.14, "height_A": -1.26, "nearest_neighbours_A": {"Pt": [2.45, 2.62, 3.07], "Se": [2.65, 2.65, 2.85]}}, {"hop": "a copy of another by symmetry", "top_eV": 0.38, "images_height_A": [-1.26, -1.29, -1.39, -1.35, -1.25], "images_eV": [-0.14, 0.02, 0.38, 0.13, 0.0], "images_cell_moment_muB": [1.0, 1.0, 1.0, 1.0, 1.0]}, {"minimum_eV": 0.0, "height_A": -1.25, "nearest_neighbours_A": {"Pt": [2.48, 2.48, 2.52]}}], "crosses_this_far_from_the_axis_A": 2.6}, "structures": {"about": "Cartesian positions in Å, from r²SCAN+rVV10, of the guest and of 24 of the sheet's atoms about its way.", "cell": [[14.737, 0.0, 0.0], [-7.368, 12.763, 0.0], [0.0, 0.0, 17.0]], "empty": ["Pt -0.85 1.48 0.00", "Pt -2.74 4.75 0.00", "Se -0.89 3.64 1.27", "Se -2.71 2.59 -1.27", "Pt 2.74 -4.75 0.00", "Pt 0.85 -1.48 0.00", "Se 2.71 -2.59 1.27", "Se 0.89 -3.64 -1.27", "Pt 2.72 1.57 -0.09", "Se 4.52 0.53 1.29", "Se 2.66 -0.51 -1.37", "Pt 0.90 4.73 -0.05", "Se 2.72 3.66 1.29", "Se 0.89 2.56 -1.37", "Se -0.93 5.83 -1.37", "Pt 4.55 -1.58 -0.05", "Se 4.64 2.68 -1.32", "Pt -4.55 1.58 0.05", "Se -2.66 0.51 1.37", "Se -4.52 -0.53 -1.29", "Pt -0.90 -4.73 0.05", "Pt -2.72 -1.57 0.09", "Se -0.89 -2.56 1.37", "Se -2.72 -3.66 -1.29"], "landing_from_above": ["Sc 0.97 0.56 1.30", "Pt -0.97 1.54 0.10", "Pt -2.76 4.77 0.00", "Se -0.91 3.71 1.32", "Se -2.94 2.73 -1.45", "Pt 2.75 -4.77 -0.01", "Pt 0.84 -1.61 0.11", "Se 2.75 -2.64 1.33", "Se 0.89 -3.91 -1.45", "Pt 2.82 1.63 -0.02", "Se 4.60 0.53 1.32", "Se 2.63 -0.52 -1.26", "Pt 0.91 4.76 -0.02", "Se 2.77 3.72 1.32", "Se 0.87 2.54 -1.26", "Se -0.92 5.83 -1.35", "Pt 4.58 -1.59 -0.02", "Se 4.83 2.79 -1.47", "Pt -4.60 1.59 0.03", "Se -2.77 0.52 1.40", "Se -4.52 -0.53 -1.30", "Pt -0.92 -4.78 0.03", "Pt -2.73 -1.58 0.10", "Se -0.94 -2.66 1.40", "Se -2.72 -3.66 -1.30"], "deepest_minimum": ["Sc 0.51 1.91 1.17", "Pt -1.00 0.88 -0.45", "Pt -2.74 4.77 0.12", "Se -0.88 4.09 1.72", "Se -2.67 2.61 -1.20", "Pt 2.74 -4.74 -0.02", "Pt 0.79 -1.36 0.01", "Se 2.69 -2.58 1.26", "Se 0.88 -3.69 -1.33", "Pt 2.79 1.57 -0.06", "Se 4.58 0.55 1.26", "Se 2.66 -0.49 -1.34", "Pt 0.90 4.75 0.06", "Se 2.76 3.65 1.39", "Se 0.87 2.46 -1.39", "Se -0.93 5.80 -1.26", "Pt 4.55 -1.58 -0.06", "Se 4.83 2.80 -1.45", "Pt -4.58 1.60 0.05", "Se -2.67 0.50 1.28", "Se -4.57 -0.52 -1.32", "Pt -0.91 -4.73 0.04", "Pt -2.78 -1.60 0.07", "Se -0.90 -2.55 1.33", "Se -2.72 -3.67 -1.32"], "top_of_the_path": ["Sc 0.93 1.05 1.35", "Pt -0.95 1.17 -0.24", "Pt -2.73 4.74 0.07", "Se -0.82 3.67 1.39", "Se -2.79 2.68 -1.32", "Pt 2.75 -4.76 0.04", "Pt 0.75 -1.33 0.16", "Se 2.65 -2.58 1.28", "Se 0.91 -3.75 -1.30", "Pt 2.83 1.65 -0.10", "Se 4.59 0.57 1.28", "Se 2.60 -0.49 -1.27", "Pt 0.91 4.71 -0.05", "Se 2.77 3.70 1.30", "Se 0.89 2.51 -1.40", "Se -0.94 5.80 -1.32", "Pt 4.53 -1.57 -0.02", "Se 4.91 2.84 -1.50", "Pt -4.59 1.59 0.02", "Se -2.71 0.48 1.30", "Se -4.58 -0.53 -1.33", "Pt -0.90 -4.73 0.07", "Pt -2.80 -1.61 0.07", "Se -0.97 -2.56 1.42", "Se -2.72 -3.69 -1.30"]}, "notes_on_the_results": {"doubts": ["The finer k-mesh moved r²SCAN+rVV10's barrier from 0.39 to 0.29 eV, so it probably depends on the cell's size too."]}, "run_times": ["relaxation with r²SCAN+rVV10 in our DFT code (3 atoms): 9 s on 8 vCPUs (AMD EPYC).", "starting structures, relaxed by the learned potential PET-MAD-S 1.6 (46 atoms): 24 s on 4 vCPUs (AMD EPYC).", "r²SCAN+rVV10 relaxations in our DFT code, with searches for lower electronic states, 26 runs (46 to 47 atoms): 107 to 597 s each on 16 vCPUs (AMD EPYC, AMD EPYC 9755, Intel Xeon).", "a search for resting places and paths, by the learned potential PET-MAD-S 1.6 (47 atoms): 785 s on 8 vCPUs (AMD EPYC).", "r²SCAN+rVV10 climbing elastic band in our DFT code, with a search for lower electronic states at its top, 4 runs (47 atoms): 1,306 to 2,726 s each on 16 vCPUs (AMD EPYC, Intel Xeon).", "single points in our DFT code, with searches for lower electronic states, by r²SCAN+rVV10, rev-vdW-DF2, RPBE, 5 runs (1 to 47 atoms): 60 to 1,430 s each on 16 vCPUs (AMD EPYC).", "HSE06+rVV10 single point in our DFT code, started from r²SCAN+rVV10's, with searches for lower electronic states, 3 runs (47 atoms): 30 to 62 s each on one H100.", "single points in our DFT code, with searches for lower electronic states, by r²SCAN+rVV10 (46 atoms): 607 s on 16 vCPUs (Intel Xeon).", "HSE06+rVV10 single point in our DFT code, started from r²SCAN+rVV10's, with searches for lower electronic states, 2 runs (1 to 46 atoms): 14 to 36 s each on one H200.", "r²SCAN+rVV10 relaxation of the solid metal in our DFT code (2 atoms): 51 s on 8 vCPUs (AMD EPYC)."]}